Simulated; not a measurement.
{"formula": "CsLuCoSe3", "space_group": "Cmcm", "property": "magnetic ground state among collinear orders", "method": {"name": "r²SCAN+rVV10", "program": "dft", "known_error": "On insulators without a U in our tests, it told rightly whether a magnet has a net moment or is an antiferromagnet in 124 of 135, missed measured ordered moments by 0.4 μB on average, and gave an order to 9 of 22 that really have none. Its competing phases and elements may have used any of our builds. Put on one zero, their energies agreed within 0.13 meV per atom in nine of ten, but about one magnetic run in fifty ended in another state."}, "notes": ["The moments are spins alone, and a site's is that within a sphere whose radius is about 0.4 of its atom's shortest bond.", "A label such as Se2 counts that element's sites, in the structure's order.", "r²SCAN's large moments can open a gap in a chalcogenide or pnictide of Fe, Co or Ni that is really a metal, as FeSe is, though a real gap may also be over twice as wide."], "caution": "Some of these results are doubtful; see the notes after them.", "structure": {"cell": {"a": 4.031, "b": 15.822, "c": 10.638}, "sites": [["Cs", "4c", 0, 0.2593, 0.25], ["Lu", "4a", 0, 0, 0], ["Co", "4c", 0, 0.5359, 0.25], ["Se", "4c", 0, 0.947, 0.25], ["Se", "8f", 0, 0.3835, 0.5588]], "relaxed_in": "r²SCAN+rVV10", "starting_structure": "a calculated one from the Open Quantum Materials Database"}, "values": {"magnetic_order": "antiferromagnetic", "kind_of_order_is_decided_in_this_method": true, "net_moment_μB_per_formula_unit": 0.0, "site_moments_μB": {"Co": [2.28, -2.28], "Se2": [0.05, -0.05]}, "list_of_orders": [{"order": "the ground state's order (spins opposed in all of the Co–Co pairs at 4.05 Å, none at 5.45 Å and half at 8.16 Å)", "energy_meV_per_magnetic_atom": -59}, {"order": "spins opposed in all of the Co–Co pairs at 4.05 Å, half at 5.45 Å and half at 8.16 Å", "energy_meV_per_magnetic_atom": -49}, {"order": "spins opposed in all of the Co–Co pairs at 4.05 Å, all at 5.45 Å and half at 8.16 Å", "energy_meV_per_magnetic_atom": -38}, {"order": "spins opposed in none of the Co–Co pairs at 4.05 Å, all at 5.45 Å and none at 8.16 Å", "energy_meV_per_magnetic_atom": -27}, {"order": "parallel spins", "energy_meV_per_magnetic_atom": 0}]}, "ground_state": {"method": "r²SCAN+rVV10", "program": "dft", "energy_above_hull_meV_per_atom": 0}, "notes_on_the_results": {"notes": ["By their coarse meshes of k-points, the list's energies can be several meV off.", "Spins are opposed in all of the Co–Co pairs at 4.03 Å and in none at 5.44 Å. The spins form alternating (110) layers, 3.9 Å apart.", "This is the lowest state found from ten collinear starts. The list's distances and energies, per Co, are from rougher runs with fewer k-points, on the structure relaxed from parallel spins. With the two compared states relaxed and with the full k-points, this state lies 61 meV per Co below parallel spins. The list leaves out further states, from −26 up."]}}